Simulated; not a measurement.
{"formula": "Ni7AlSi2", "space_group": "I4/mmm", "property": "Bader charges", "method": {"name": "r²SCAN, with Bader's analysis of the density", "program": "our DFT code", "known_error": "In our tests on over 100 crystals, our DFT code's and VASP's mean charges of an element differed by 0.01 e in the median, and by about 0.3 e at most, in perchlorates, where our DFT code's match a calculation with all the electrons."}, "notes": ["Sites are numbered by element in the order of the structure's list, and are given only where an element's atoms differ by 0.05 e or more.", "A Bader charge is not an oxidation state: in a salt it's usually smaller, and in an alloy it also counts how the atoms share the space.", "Our own script averages the atoms' charges, and gives any maximum of the density on a bond between two like atoms of a non-metal or metalloid to those atoms.", "Electrons between the atoms, as in an electride, count as an atom's unless the density has a maximum there."], "values": {"mean_charges_e": {"Ni": -0.46, "Al": 1.97, "Si": 0.64}, "charges_of_unlike_sites_e": {"Ni1": -0.44, "Ni2": -0.26, "Ni3": -0.57}, "mean_basin_volumes_Å3": {"Ni": 12.9, "Al": 5.4, "Si": 10.5}}, "structure": {"cell": {"a": 3.656, "c": 17.44}, "sites": [["Ni", "2a", 0, 0, 0], ["Ni", "4d", 0, 0.5, 0.25], ["Ni", "8g", 0, 0.5, 0.0972], ["Al", "2b", 0, 0, 0.5], ["Si", "4e", 0, 0, 0.1716]], "relaxed_in": "r²SCAN", "starting_structure": "a calculated one from the Alexandria database"}, "ground_state": {"method": "r²SCAN", "program": "our DFT code", "energy_above_hull_meV_per_atom": 85, "magnetic_order": "none"}, "run_times": {"this_property": ["Our DFT code, r²SCAN single point with Bader charges (10 atoms, 800 k-points): 48 s on 4 vCPUs (AMD EPYC)."]}}